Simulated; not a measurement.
{"material": "amorphous In₅₁Ga₃₄Zn₁₅ oxide", "family": "amorphous oxide semiconductors", "design": {"base": "In", "second": "Zn", "second_percent": 15, "third": "Ga", "third_percent": 34, "fourth": null, "fourth_percent": 0}, "nominal_atomic_percent": {"Ga": 14.02, "In": 21.03, "O": 58.76, "Zn": 6.19}, "method": "The learned potential PET-MAD-S 1.6 cooled 6 melts of about 100 atoms (starting temperature 3200 to 3600 K) at 69 to 210 K/ps, with its pressure corrected to DFT's, to 45% of their starting temperature, and then to 300 K in a few ps. r²SCAN+rVV10 then relaxed each glass's atoms and volume at 0 K. Springs kept the hot anions from pairing. So fast a quench leaves more disorder than a real glass has, and the composition may really crystallise or unmix. VASP then calculated the cells in r²SCAN+rVV10 at one k-point, without spin. A cell counts as relaxed if no force is over 0.15 eV/Å. A learned potential proposes how the ions follow a strain or a field, and directions in which it slides are pinned. That can leave one cell's modulus a fifth too high. The moduli are Voigt's averages, an upper bound. Neighbours are counted within 1.32 times the cation's usual distance to its three nearest anions, and their means are over the cations. The mean bond length averages each kind of bond's median. The formation energy is from the elements' crystals and molecules, whose runs had their own cutoff and k-meshes, with no correction. The electrons' responses are plain r²SCAN's. ε∞ is from our DFT code, by perturbation theory on a 3×3×3 mesh, with the cells as VASP had relaxed them. The ions' part of κ is VASP's, with Born charges from a finite field at one k-point. The spectrum is VASP's, of independent electrons on a 3×3×3 mesh, with the empty bands raised by HSE06's shift. Tauc's line is fitted where α is 30,000 to 200,000 per cm, and no gap is given where it ends well below the cells' lowest transitions. The index is at 633 nm, from our DFT code's ε∞, with that spectrum's dispersion.", "check_against_measurements": {"summary": "Against measurements on dense films and bulk glasses of oxides and oxynitrides, this method's mean error, and its root-mean-square error in a change, were: density 1% low and 5% (45 cases); Young's modulus 18% low and 21% (29 cases); index 1% high and 3% (34 cases); dielectric constant κ 3% low and 37% (76 cases); Tauc gap 13% low and 23% (31 cases, and 1 with no value). Over amorphous materials of all sorts, they were 1% high and 2% for 50 bond lengths, and 1% high and 13% for 53 coordination numbers. No formation energy or thermal conductivity was compared. Those cases had ε∞ from VASP's finite field at one k-point, so the index and κ with our DFT code's ε∞ haven't been compared with measurements.", "properties": {"density": {"bar": "met", "least_change_taken_as_resolved": "12%"}, "Young's modulus": {"bar": "missed, with an error in a change of 21% (23% among films), against a bar of 11% and 64% for predicting no change", "least_change_taken_as_resolved": "26%"}, "refractive index": {"bar": "missed, with an error in a change of 4.1% among films, against a bar of 3.5% and 19% for predicting no change", "least_change_taken_as_resolved": "7%"}, "dielectric constant κ": {"bar": "missed, with an error in a change of 37% (45% among films), against a bar of 15% and 90% for predicting no change", "least_change_taken_as_resolved": "57%"}, "mean bond length": {"bar": "missed, with an error in a change of 2.7% among films, against a bar of 2% and 22% for predicting no change", "least_change_taken_as_resolved": "4%"}, "mean coordination number": {"bar": "missed, with an error in a change of 13% (15% among films), against a bar of 10% and 69% for predicting no change", "least_change_taken_as_resolved": "17%"}}}, "density_g_per_cm3": {"mean": 6.25, "standard_error": 0.058, "cells": 6}, "youngs_modulus_gpa": {"mean": 110.023, "standard_error": 2.119, "cells": 6}, "refractive_index": {"mean": 2.096, "standard_error": 0.008, "cells": 4}, "static_dielectric_constant": {"mean": 14.325, "standard_error": 0.442, "cells": 4}, "mean_coordination": {"mean": 5.081, "standard_error": 0.069, "cells": 6}, "mean_bond_length_angstrom": {"mean": 2.056, "standard_error": 0.005, "cells": 6}, "formation_energy_ev_per_atom": {"mean": -1.827, "standard_error": 0.002, "cells": 6}, "reuss_lower_bound_on_youngs_modulus_gpa": 100.985, "neighbours": {"Ga": {"O": {"number": 4.56, "median_distance_angstrom": 1.893}}, "In": {"O": {"number": 5.619, "median_distance_angstrom": 2.154}}, "O": {"Ga": {"number": 1.088, "median_distance_angstrom": 1.893}, "In": {"number": 2.011, "median_distance_angstrom": 2.154}, "Zn": {"number": 0.466, "median_distance_angstrom": 2.009}}, "Zn": {"O": {"number": 4.432, "median_distance_angstrom": 2.009}}}, "notes_on_the_results": {"remarks": ["1 of the 6 melts showed Bragg peaks at first, and ended amorphous only when cooled again, faster.", "HSE06's highest filled and lowest empty levels at Γ, which may be a defect's, lie 2.49, 2.37, 2.54, 2.31 eV apart in the cells. It puts the six levels on each side of the gap 1.15 eV further apart, on average, than r²SCAN does.", "No Tauc gap is given, since the fitted line ends below the cells' lowest transitions.", "The cells' own indices are 2.078, 2.092, 2.117, 2.095, and those cells' mean density is 6.192 g/cm³."]}, "run_times": ["r²SCAN response to a field in our DFT code, 4 runs (97 to 102 atoms): 28 to 30 s each on one H100."]}